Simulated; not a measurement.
{"formula": "TiPd4Zn3", "space_group": "I4/mmm", "property": "relaxed structure and formation energy", "method": {"name": "r²SCAN", "program": "dft", "known_error": "On alloys and other crystals with few anions or none in our tests, it missed measured formation enthalpies by 0.05 eV per atom and volumes by 1.5% on average. Its competing phases and elements may have used any of our builds. Put on one zero, their energies agreed within 0.13 meV per atom in nine of ten, but about one magnetic run in fifty ended in another state."}, "notes": ["A learned potential took the relaxation's first steps, and DFT finished it. No distortion of lower symmetry was looked for, except any that an order of spins or orbitals brings, so the crystal may be unstable against one.", "The hull is built from a list of measured and predicted phases of these elements, in the same method. Most of those were relaxed by a learned potential and then loosely by DFT, which in a few left the potential's cell as it was.", "In our tests the cohesive energies of 22 transition metals missed by 0.4 eV per atom on average, and a compound carries its elements' errors in proportion.", "The states at the Fermi level are averaged over about 0.1 eV.", "A label such as Zn1 counts that element's sites, in the structure's order.", "The formation energy is relative to ω-Ti (lower in r²SCAN than its usual form), fcc Pd (ferromagnetic in r²SCAN, unlike the real metal; the moments lower that metal by about 10 meV per Pd atom) and hcp Zn.", "Our list of phases has no other structure of this formula, so none was compared."], "values": {"formation_energy_eV_per_atom": -0.608, "energy_above_hull_meV_per_atom": 7, "cohesive_energy_eV_per_atom": 3.8, "band_gap_eV": 0.0, "states_at_fermi_level_per_eV_per_atom": 0.27, "unenhanced_sommerfeld_coefficient_mJ_per_K2_per_mol_of_atoms": 0.64, "density_g_per_cm3": 9.74, "volume_Å3_per_atom": 14.27, "magnetic_order": "none", "dimensions_of_bonding": 3, "is_polar": false, "nearest_neighbours_Å": {"Pd–Zn": 2.66, "Ti–Pd": 2.67}, "neighbours": {"Ti": "8 Pd at 2.67 Å and 4 Zn at 2.84 Å [cuboctahedron]", "Pd": "6 Zn (2 at 2.66, 2 at 2.67 and 2 at 2.70 Å), 2 Ti at 2.67 Å and 4 Pd at 2.84 Å [cuboctahedron]", "Zn1": "8 Pd at 2.67 Å and 4 Ti at 2.84 Å [cuboctahedron]", "Zn2": "8 Pd (4 at 2.66 and 4 at 2.70 Å) and 4 Zn at 2.84 Å [cuboctahedron]"}, "lowest_mixture_of_other_formulas": [{"formula": "PdZn", "space_group": "P4/mmm", "share_of_atoms": 0.5, "formation_energy_eV_per_atom": -0.596, "structure_is_from": "the Materials Project"}, {"formula": "TiPd2Zn", "space_group": "I4/mmm", "share_of_atoms": 0.5, "formation_energy_eV_per_atom": -0.634, "structure_is_from": "Alexandria"}], "energy_above_that_mixture_meV_per_atom": 7}, "structure": {"cell": {"a": 4.022, "c": 14.112}, "sites": [["Ti", "2a", 0, 0, 0], ["Pd", "8g", 0, 0.5, 0.1249], ["Zn", "2b", 0, 0, 0.5], ["Zn", "4e", 0, 0, 0.252]], "relaxed_in": "r²SCAN", "before_relaxation": {"source": "a calculated one from the Alexandria database", "space_group": "I4/mmm", "cell": {"a": 4.071, "c": 14.214}, "sites": [["Ti", "2a", 0, 0, 0], ["Pd", "8g", 0, 0.5, 0.1242], ["Zn", "2b", 0, 0, 0.5], ["Zn", "4e", 0, 0, 0.2518]]}}, "notes_on_the_results": {"notes": ["The relaxed crystal is itself among the listed phases, one from Alexandria.", "No lower state came from starting with parallel or opposed spins.", "Its electrons could fill whole bands, but these overlap the next by at least 0.85 eV."]}, "run_times": {"relaxation_and_ground_state": ["The learned potential PET-MAD, first guess at the structure, which DFT may not use (8 atoms): 10 s on 4 vCPUs (Intel Xeon).", "r²SCAN single point, 7 runs: from 7 s (8 atoms, 288 k-points, light settings) to 23 s (16 atoms, 144 k-points, spin-polarised, light settings) on 4 vCPUs (AMD EPYC), summing to 96 s.", "r²SCAN single point, 2 runs (16 atoms, 144 k-points, spin-polarised, light settings): 11 to 15 s each on 16 vCPUs (AMD EPYC).", "r²SCAN relaxation (8 atoms, 400 k-points, 5 steps): 16 s on 4 vCPUs (AMD EPYC).", "r²SCAN single point with band energies (8 atoms, 400 k-points, bands at 172 k-points): 24 s on 4 vCPUs (Intel Xeon).", "Together these used 17 vCPU-minutes."]}}